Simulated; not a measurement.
{"formula": "Sr2Pd3CuGe4", "space_group": "P-4m2", "property": "Bader charges", "method": {"name": "r²SCAN, with Bader's analysis of the density", "program": "our DFT code", "known_error": "In our tests on over 100 crystals, our DFT code's and VASP's mean charges of an element differed by 0.01 e in the median, and by about 0.3 e at most, in perchlorates, where our DFT code's match a calculation with all the electrons."}, "notes": ["Sites are numbered by element in the order of the structure's list, and are given only where an element's atoms differ by 0.05 e or more.", "A Bader charge is not an oxidation state: in a salt it's usually smaller, and in an alloy it also counts how the atoms share the space.", "Our own script averages the atoms' charges, and gives any maximum of the density on a bond between two like atoms of a non-metal or metalloid to those atoms.", "Electrons between the atoms, as in an electride, count as an atom's unless the density has a maximum there."], "structure": {"cell": {"a": 4.367, "c": 10.256}, "sites": [["Sr", "2g", 0, 0.5, 0.2531], ["Pd", "1a", 0, 0, 0], ["Pd", "1b", 0.5, 0.5, 0], ["Pd", "1c", 0.5, 0.5, 0.5], ["Cu", "1d", 0, 0, 0.5], ["Ge", "2g", 0, 0.5, 0.6201], ["Ge", "2g", 0, 0.5, 0.8771]], "relaxed_in": "r²SCAN", "starting_structure": "a calculated one, made by putting other elements into a structure from the Materials Project or the Crystallography Open Database and relaxing it with the learned potential PET-OMat"}, "values": {"mean_charges_e": {"Sr": 1.41, "Pd": -0.6, "Cu": -0.1, "Ge": -0.23}, "charges_of_unlike_sites_e": {"Pd1": -0.57, "Pd2": -0.57, "Pd3": -0.65, "Ge1": -0.34, "Ge2": -0.12}, "mean_basin_volumes_Å3": {"Sr": 18.2, "Pd": 20.7, "Cu": 15.8, "Ge": 20.4}}, "ground_state": {"method": "r²SCAN", "program": "our DFT code", "energy_above_hull_meV_per_atom": 8, "magnetic_order": "none"}, "run_times": {"this_property": ["Our DFT code, r²SCAN single point with Bader charges (10 atoms, 432 k-points): 46 s on 4 vCPUs (AMD EPYC)."]}}